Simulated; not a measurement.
{"formula": "Nb4C2AsS", "space_group": "P-6m2", "property": "optical response and colour of a metal", "method": {"name": "r²SCAN", "program": "dft", "known_error": "In our tests on 21 metals, its reflectance near 633 nm missed the measured one by 4 percentage points in the median, but by 19 to 28 in copper, TiN and AuAl₂, and in an earlier test by 38 in VN."}, "notes": ["The spectrum is that of independent particles, without local fields or spin–orbit coupling. The free electrons' damping isn't calculated, but taken as 0.1 eV. The transitions between bands are smeared by 0.1 eV, and their lifetimes, which would smooth peaks and dips, are left out.", "A reflectance is a flat surface's at normal incidence, and the colour is that of its mirror reflection in daylight. They and ε are means over polarisations. The film is free-standing and has that mean ε, and the sunlight is AM1.5G. The sphere is far smaller than the wavelength, and a value for a range is a mean over photon energy.", "The lowest plasmon is taken as the first energy at which ε₁ rises through zero with an ε₂ under 2, or under 5 if that zero is sharp. The strongest peak of energy loss can lie far higher. Over 8 eV ε₁ often grazes zero, so the plasmon can be many eV wide, and another zero could have counted. Its energy hasn't been tested against measurement."], "structure": {"cell": {"a": 3.337, "c": 11.679}, "sites": [["Nb", "2g", 0, 0, 0.3479], ["Nb", "2h", "1/3", "2/3", 0.1591], ["C", "2i", "2/3", "1/3", 0.2543], ["As", "1a", 0, 0, 0], ["S", "1d", "1/3", "2/3", 0.5]], "relaxed_in": "r²SCAN", "starting_structure": "a calculated one from the Open Quantum Materials Database"}, "values": {"unscreened_plasma_energy_of_free_electrons_eV": 4.64, "least_unscreened_plasma_energy_over_polarisations_eV": 3.49, "polarisation_of_plasmon_and_onset": "across c", "lowest_plasmon_eV": 22.11, "interband_onset_eV": null, "reflectance_percent": {"450 nm": 43, "550 nm": 53, "633 nm": 58, "650 nm": 58}, "permittivity_at_633_nm": {"ε1": -5.1, "ε2": 19}, "interband_ε2": {"0.5 eV": 48, "0.75 eV": 50, "1 eV": 65, "1.25 eV": 37, "1.5 eV": 25, "2 eV": 18, "3 eV": 13, "5 eV": 11}, "plasmonic_quality_−ε1/ε2_at_633_nm": 0.26, "colour_CIELAB": {"L*": 78, "a*": 2, "b*": 10, "C*": 10}, "sunlight_absorbed_by_an_opaque_piece_percent": 39, "daylight_through_a_10_nm_film_percent": 29, "width_of_hyperbolic_range_eV": 0.0, "absorption_of_a_small_sphere_in_water_um2_per_um3": {"400 to 700 nm": 17, "700 to 1350 nm": 4.6}, "mean_interband_ε2_from_800_to_2500_nm": 46}, "ground_state": {"method": "r²SCAN", "program": "dft", "energy_above_hull_meV_per_atom": 22, "magnetic_order": "none"}, "notes_on_the_results": {"notes": ["The free electrons' plasma energy is 4.64 eV (5.1 across c and 3.5 along c). The plasmon is given for light polarised across c, where the crystal conducts best. That polarisation's ε₁ first rises through zero at 0.76 eV, but with an ε₂ of 43 that is too damped to count as a plasmon. The lowest zero that is sharp, or has little loss, is the plasmon at 22.11 eV.", "Up to 8 eV, the mean ε₂ of the transitions between bands has a local peak of 73 at 0.9 eV. For light polarised across c, the ε₂ of the transitions between bands is already over 1 at 0.3 eV, the lowest energy that is looked at, so no onset is given. A clear window, in which it stays under 1 just above the plasmon, is looked for only where the plasmon lies under 5 eV.", "At 633 nm, depending on the polarisation, it reflects 56% across c and 63% along c, a contrast of 7 points.", "The absorption of a small sphere of it in water has no strong, clear peak between 0.5 and 5 eV, but rises to 41 μm² per μm³ by 5 eV. The sphere's plasmon needs ε₁ near −3.5 and a small ε₂.", "From 2.90 eV to 3.80 eV, ε₁ is negative for one polarisation and positive for another, and that is the widest of several such stretches. But to count as hyperbolic it has to be larger in size than ε₂ in both, and no such range is 0.05 eV wide. Within that stretch it comes nearest at 3.20 eV, where ε is 3.4 + 11i across c and −2.9 + 14i along c."]}, "run_times": {"this_property": ["r²SCAN single point with independent-particle optics (8 atoms, 676 k-points, 99 bands, k·p interpolation between the k-points): 56 s on 4 vCPUs (AMD EPYC)."]}}